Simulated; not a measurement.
{"fragment": "TaH3Cp", "formula": "TaC5H8", "abbreviations": {"Cp": "cyclopentadienyl, C5H5"}, "face": "ε-TaN(10-11)", "about": "Part of a network of reactions for the thermal atomic layer deposition of TaN on itself. The slab was cut from the crystal at rev-vdW-DF2's lattice (a = 5.210, c = 2.913 Å), and is 9.2 Å thick, with its lowest 58% of atoms held and N outermost. In rev-vdW-DF2 it had the lowest surface energy of 12 endings with the film's own formula, of 4 low-index faces that aren't polar, each in its smallest cell. In rev-vdW-DF2's tests of this slab with Cl, CO and an adatom, a finer k-mesh than the energies' moved an energy of adsorption by up to 0.02 eV (0.7%), a wider cell (where the site was the same) by 0.006 eV (0.3%), and more held layers by 0.03 eV (1.1%), where the percentages are of those energies' mean size. Vibrations are taken on a rigid slab, so by the reduced mass the stretch of a bond to one of its N, other than H's, can be a quarter or more too low. The film is taken to be this form of the crystal, though it may grow in another, or be amorphous.", "method": "Plane-wave PAW DFT. rev-vdW-DF2 made the structures and vibrations, from starts that learned potentials proposed, and r²SCAN+rVV10, optB88-vdW and RPBE are single points on those structures. optB88-vdW is close kin to rev-vdW-DF2, so their agreement shows little, and RPBE has no dispersion, so it binds large fragments too weakly. A star marks what is adsorbed. Each fragment is alone in its cell on a clean face, where a film that grows is crowded and rough. Energies are electronic, with no zero-point energy unless they say so. The slab is Ta48N48, with its lowest 56 atoms held, in a cell of 1.12 nm² by 27.5 Å, with a dipole correction. Its k-mesh is 2×2 shifted for structures and 3×3 shifted for energies, which are extrapolated from a Gaussian smearing of 0.2 eV. Each energy had a search for lower electronic states. rev-vdW-DF2's also tested for a magnet, and the other methods have spin only where it found one. Free molecules and solids were relaxed in rev-vdW-DF2 too, in cells and meshes of their own, and each method has one cutoff for them and the slab. Atoms count as bonded within 1.22 times the sum of their covalent radii plus 0.1 Å, and hollows of different stacking aren't told apart. Wavenumbers are with the slab held still, so by the reduced mass the stretch of a bond to one of its atoms is too low, by up to about half where that atom is much the lighter.", "search": "The learned potential PET-MAD relaxed 112 starts, which were made by docking it at random sites. It then tried 96 changes to the lowest. Another learned potential relaxed 144 more starts. DFT relaxed 3 of the proposed structures.", "known_errors": ["Against 9 binding energies of H, O and small molecules on Ru, Rh and Ir, derived from measurements, the mean absolute error was 0.33 eV (29% of the mean size) in rev-vdW-DF2, 0.49 (43%) in r²SCAN+rVV10, 0.33 (29%) in optB88-vdW and 0.29 (25%) in RPBE. In rev-vdW-DF2, all of them were too strong. RPBE's error is mostly that of NH₃ and two alkanes, which it binds too weakly or not at all. In rev-vdW-DF2, 7 differences between them of over 0.2 eV (0.61 on average) were 25% off, and 100% had the right sign. So rev-vdW-DF2 missed our pass mark (0.2 eV and 25%, with differences under 50% off and 85% right in sign). Trends between faces are barely tested. No measured case had a halogen, a precursor or a large ligand, or was on Mo or a compound.", "In all 26 whole reactions that were checked against tabulated enthalpies (of metal halides, carbonyls and RuO₄), all four methods put the way from the gaseous precursor to the film too far uphill, by a mean 1.6 to 1.9 eV a molecule (47% to 57% of the mean size). Their spread doesn't show this error, and how it's shared among the steps is unknown.", "A random 75 early fragments were searched again, about three times as hard and from another seed. In rev-vdW-DF2 that found a state over 0.1 eV lower (3% of a mean formation energy) in 6 of them, by at most 0.8 eV. The larger ones among them had had about 50 to 65 starts on PET-MAD, where later ones have 112."], "first_starts_that_became_something_else_on_PET-MAD": {"TaH2(Cp)* + H*": 28, "TaH(Cp)* + 2 H*": 2, "TaH4(cyclo[CCHCHCHCH])*": 1, "TaH3(cyclo[CCHCHCHCH])* + H*": 1}, "formation_energy_eV": {"reaction": "Ta(solid) + 5 CH4(g) → TaH3(Cp)* + 6 H2(g)", "rev-vdW-DF2": 1.64, "r²SCAN+rVV10": 1.97, "optB88-vdW": 1.6, "RPBE": 3.45, "range": "1.85 eV, 85% of their mean size (0.37 eV without RPBE)", "signs": "agree"}, "in_rev-vdW-DF2": {"bonded": "Ta to 2 N and 4 Ta; H to 1 Ta (×2); H to 2 Ta", "bonds_to_the_slab_Å": {"Ta1–N(s)": [2.13, 2.14], "Ta1–Ta(s)": [2.9, 3.02, 3.24, 3.27], "H12–Ta(s)": [1.95], "H13–Ta(s)": [2.09, 2.21], "H14–Ta(s)": [1.97]}, "own_bonds_Å": {"Ta1–C2": 2.42, "Ta1–C4": 2.42, "C2–C4": 1.43, "Ta1–C6": 2.43, "C4–C6": 1.42, "Ta1–C8": 2.41, "C6–C8": 1.43, "Ta1–C10": 2.42, "C2–C10": 1.42, "C8–C10": 1.42, "Ta1–H12": 1.88, "Ta1–H13": 1.97, "Ta1–H14": 1.88}, "bader_charge_e": 0.11, "bader_charges_e": {"Ta1": 1.85, "C2": -0.16, "C4": -0.13, "C6": -0.13, "C8": -0.15, "C10": -0.13}, "work_function_eV": {"clean": 4.28, "with_it": 3.6}, "d_band_centre_of_the_bonded_atoms_when_clean_eV": 0.95, "largest_move_of_a_slab_atom_Å": 0.14, "wavenumbers_cm-1": "48 59 81 132 145 159 297 319 322 555 596 600 722 776 805 825 829 832 884 890 902 1000 1004 1052 1056 1067 1112 1143 1249 1257 1320 1351 1360 1418 1422 1469 1476 3139 3144 3154 3157 3165", "poses_and_their_eV_above_it_on_the_structures_mesh": [["Ta to 2 N and 4 Ta; H to 1 Ta (×2); H to 2 Ta", 0.0], ["Ta to 2 N and 4 Ta; H to 2 Ta; H to 1 Ta (×2)", 0.0], ["Ta to 1 N and 4 Ta; H to 1 Ta (×3)", 0.4]], "structure_Å": "Ta1 0.00 0.00 1.11; C2 -1.61 0.21 2.90; H3 -2.64 0.50 2.69; C4 -0.53 1.10 3.20; H5 -0.59 2.19 3.23; C6 0.63 0.32 3.43; H7 1.62 0.71 3.66; C8 0.29 -1.05 3.26; H9 0.96 -1.90 3.36; C10 -1.10 -1.11 2.95; H11 -1.66 -2.02 2.76; H12 1.82 0.44 1.24; H13 1.27 -1.42 0.62; H14 0.19 1.87 1.03; Ta(s) -1.63 0.06 -1.29; Ta(s) 0.33 2.61 -0.78; Ta(s) 0.36 -2.60 -0.85; N(s) 0.44 0.55 -0.90; Ta(s) 2.55 -0.02 -0.50; N(s) -1.15 -1.49 0.08"}, "run_times": ["a search for a fragment's poses with the learned potential PET-MAD (110 atoms): 628 s on 16 vCPUs (AMD EPYC).", "relaxations with a learned potential, and not DFT (110 atoms): 41 s on one shared H100.", "rev-vdW-DF2 relaxation of a slab, 4 runs (96 to 110 atoms): 72 to 1,302 s each on 16 vCPUs (AMD EPYC, Intel Xeon).", "rev-vdW-DF2 single point on a slab, with a search for lower electronic states, 3 runs (96 to 110 atoms): 88 to 1,435 s each on 16 vCPUs (AMD EPYC, Intel Xeon).", "r²SCAN+rVV10 single point on a slab, with a search for lower electronic states, 2 runs (96 to 110 atoms): 280 to 734 s each on 16 vCPUs (AMD EPYC, Intel Xeon).", "optB88-vdW single point on a slab, with a search for lower electronic states, 2 runs (96 to 110 atoms): 127 to 212 s each on 16 vCPUs (Intel Xeon).", "RPBE single point on a slab, with a search for lower electronic states, 2 runs (96 to 110 atoms): 103 to 118 s each on 16 vCPUs (Intel Xeon).", "rev-vdW-DF2 force constants of an adsorbate by finite differences in the DFT code, 3 runs (110 atoms): 823 to 1,042 s each on 16 vCPUs (AMD EPYC)."]}